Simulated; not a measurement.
{"formula": "BiB3O6", "space_group": "C2", "property": "the elastic constants, and the bulk, shear and Young's moduli", "method": {"name": "small strains, starting from the crystal as relaxed in BEEF-vdW", "program": "VASP 6.6.1", "run_in": "BEEF-vdW", "as_run": ["VASP strained the relaxed crystal, in BEEF-vdW."], "by_quantity": ["bulk modulus: BEEF-vdW, Hill's mean"], "in_general": "The cell is strained slightly along each independent direction, its atoms are relaxed, and the elastic constants are read from the stresses, in the ground state's own method and magnetic order. The moduli are Hill's means for a dense polycrystal at 0 K. They say how a perfect crystal gives at first, and nothing of when it yields or breaks. Our DFT code, VASP or ABINIT gives the forces and stresses, and our own scripts fit the constants to them. Outside our DFT code they also relax the atoms, and they correct VASP's stress for its cutoff."}, "notes": ["VASP strained the relaxed crystal, in BEEF-vdW."], "caution": "Some of these results are doubtful; see the notes after them.", "values": {"bulk_modulus_in_GPa": 52, "shear_modulus_in_GPa": 26, "Young's_modulus_in_GPa": 68}, "structure": {"cell": {"a": 6.946, "b": 5.509, "c": 6.692, "beta": 105.61}, "sites": [["Bi", "2a", 0, 0, 0], ["B", "2b", 0, 0.754, 0.5], ["B", "4c", 0.2505, 0.5884, 0.3068], ["O", "4c", 0.0963, 0.9157, 0.6817], ["O", "4c", 0.1526, 0.5992, 0.4547], ["O", "4c", 0.2173, 0.7218, 0.1263]], "relaxed_in": "BEEF-vdW", "starting_structure": "a measured one from the Crystallography Open Database"}, "notes_on_the_results": {"notes": ["Elastic constants in GPa (atoms relaxed under strains of about 1%, x along a and y in the plane of a and b): C₁₁ = 167, C₁₂ = 68.5, C₁₃ = 58.1, C₂₂ = 51.9, C₂₃ = 14.9, C₃₃ = 116, C₄₄ = 13.2, C₅₅ = 61.4, C₆₆ = 66.6, C₁₅ = −50.9, C₂₅ = 1.8, C₃₅ = −55.6, C₄₆ = −6.5.", "A polycrystal, by Hill's mean: bulk modulus 51.6 GPa, shear modulus 26.4 GPa, Young's modulus 67.6 GPa, Poisson's ratio 0.28. The crystal is so anisotropic that the mean is only a rough guide, since Reuss's and Voigt's bounds put the bulk modulus between 34.6 and 68.7 GPa and the shear modulus between 11.6 and 41.1 GPa."]}, "run_times": {"this_calculation": ["The learned potential PET-OMat, finite-difference Hessian to precondition DFT's relaxation, 9 runs (10 atoms): 10 to 12 s each on 4 vCPUs (AMD EPYC), summing to 96 s.", "VASP, BEEF-vdW relaxation in a fixed cell for the elastic constants, 9 runs (10 atoms, 192 k-points): from 1.9 min (2 steps) to 7.7 min (5 steps) on 16 vCPUs, summing to 39 min.", "Together these used 10 vCPU-hours."]}}